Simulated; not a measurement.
{"formula": "Lu4Zr3O12", "space_group": "P-1", "property": "refractive index and optical absorption", "method": {"name": "r²SCAN by independent particles, moved to HSE06's gap, without excitons, local fields, phonons or spin–orbit coupling", "program": "dft", "known_error": "In our tests on 54 crystals with direct gaps over 1.2 eV, it missed the refractive index measured below the gap by 3% on average, while Abbe numbers were about a quarter too high, and absorption near the edge was often only half the measured."}, "notes": ["r²SCAN puts lutetium's filled 4f level too high, so it may form the valence top here or mix into it, where a real crystal's doesn't.", "Coordinates of k are in the reciprocal axes of the conventional cell.", "The remaining notes are on the crystal's structure and ground state.", "The gap in r²SCAN is typically 20 to 30% too narrow, by our tests."], "values": {"refractive_index_at_long_wavelengths": 2.01, "electronic_permittivity": 4.02, "refractive_index_at_589_nm": 2.04, "refractive_index_at_589_nm_by_polarisation": {"at 43° from c": 2.01, "at 36° from b": 2.04, "at 50° from c": 2.06}, "birefringence_at_long_wavelengths": 0.043, "birefringence_at_589_nm": 0.046, "abbe_number": 47, "onset_of_direct_absorption_at_1_per_μm_eV": 6.0, "onset_above_band_gap_eV": 0.16, "onset_of_direct_absorption_at_10_per_μm_eV": 6.39, "direct_absorption_at_589_nm_per_μm": 0, "efficiency_of_an_ideal_solar_cell_0.5_μm_thick_by_direct_absorption_percent": 0.0}, "structure": {"cell": {"a": 6.267, "b": 6.287, "c": 6.432, "alpha": 99.78, "beta": 98.94, "gamma": 99.42}, "sites": [["Lu", "2i", 0.307, 0.1355, 0.6108], ["Lu", "2i", 0.3892, 0.6984, 0.865], ["Zr", "1a", 0, 0, 0], ["Zr", "2i", 0.1498, 0.6048, 0.3257], ["O", "2i", 0.0335, 0.6767, 0.8922], ["O", "2i", 0.0814, 0.9207, 0.3111], ["O", "2i", 0.1736, 0.4278, 0.5738], ["O", "2i", 0.3162, 0.0706, 0.9404], ["O", "2i", 0.4153, 0.5804, 0.1783], ["O", "2i", 0.416, 0.8132, 0.5683]], "relaxed_in": "r²SCAN", "starting_structure": "a calculated one from the Materials Project"}, "ground_state": {"method": "r²SCAN", "program": "dft", "energy_above_hull_meV_per_atom": 0, "magnetic_order": "none"}, "notes_on_the_results": {"notes": ["Every transition is moved up by 1.32 eV, which makes the least direct gap 5.96 eV, as in HSE06. The band gap in HSE06 is 5.84 eV, and without phonons nothing is absorbed between the two.", "The transition across r²SCAN's least direct gap, at a point near k = (0.36, −0.04, 0.11), is weak: its Kane energy 2|p|²/m is 0.26 eV, as a mean over polarisations. The first transition at that point whose mean Kane energy is 1 eV or more lies 2.00 eV higher.", "Some polarisation reaches 1 per μm at 5.96 eV, and at 6.17 eV all of them do, a spread of 0.21 eV. The first polarisation lies at 15° from c and the last at 27° from a, 90° apart.", "Up to 13 eV, the mean ε₂, smoothed, has a peak of 6.0 at 10.1 eV.", "The onsets share the error of HSE06's gap. In our tests on crystals other than halides to which it gave 4 to 6 eV, HSE06 missed 14 measured band gaps by 0.4 eV on average, nearly always too narrow, and 28 edges of absorption by as much, either way."]}, "run_times": {"this_property": ["HSE06 single point with band energies (19 atoms, 3×3×3 k-mesh, bands at 7 k-points): 20 s on 16 vCPUs (AMD EPYC).", "r²SCAN single point with independent-particle optics, 2 runs (19 atoms, 96 k-points): 19 s (1 k-point for the optics, 70 empty bands) and 7.7 min (89 empty bands) on 16 vCPUs (AMD EPYC).", "Together these used 2.2 vCPU-hours."]}}